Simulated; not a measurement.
{"formula": "Ba3MnFe2O8", "space_group": "P-3m1", "property": "electric field gradients and quadrupole couplings", "method": {"name": "r²SCAN+U (U = 1.7 eV on Mn and 2.5 eV on Fe)", "program": "dft", "known_error": "In our tests on 74 crystals, none a known magnet or with a U, 83 quadrupole couplings lay typically 10% from the measured ones, but small ones can be far off, and in four salts with nearly degenerate d orbitals Fe's Mössbauer splittings were mostly 1.6 to 3 times too large."}, "notes": ["The gradients are for atoms at rest. Vzz is the tensor's principal value of largest size. A coupling is the size of eQVzz/h, for the isotope's tabulated quadrupole moment Q (Stone, IAEA, INDC(NDS)-0833, 2021). A site's number counts its element's sites in the structure's order.", "The gradients are those of the magnetic state, whose order, uneven filling of the orbitals or slight distortion can give a site a gradient or an asymmetry that the structure's symmetry forbids. Where it makes a site's atoms differ, the largest is given. An NQR line leaves out the hyperfine field of that order, which would split it.", "The remaining notes are on the crystal's structure and ground state.", "In our tests on oxides, the gap in r²SCAN with a U missed measured ones by 0.5 eV on average, and was about as often too wide as too narrow.", "r²SCAN+U can choose the wrong magnetic order, or give one to a crystal that really has none."], "values": {"sites": {"Ba1": {"Vzz_1e21_V_per_m2": -11.7, "asymmetry": 0.0, "isotope": "137Ba", "quadrupole_coupling_size_MHz": 67.0, "highest_NQR_line_MHz": 33.5}, "Ba2": {"Vzz_1e21_V_per_m2": -2.84, "asymmetry": 0.0, "isotope": "137Ba", "quadrupole_coupling_size_MHz": 16.2, "highest_NQR_line_MHz": 8.1}, "Mn": {"Vzz_1e21_V_per_m2": -0.48, "asymmetry": 0.0, "Vzz_axis": "along c", "isotope": "55Mn", "quadrupole_coupling_size_MHz": 3.87, "highest_NQR_line_MHz": 1.16}, "Fe": {"Vzz_1e21_V_per_m2": -9.7, "asymmetry": 0.0}, "O1": {"Vzz_1e21_V_per_m2": 1.12, "asymmetry": 0.0, "isotope": "17O", "quadrupole_coupling_size_MHz": 0.691, "highest_NQR_line_MHz": 0.207}, "O2": {"Vzz_1e21_V_per_m2": 8.96, "asymmetry": 0.01, "isotope": "17O", "quadrupole_coupling_size_MHz": 5.55, "highest_NQR_line_MHz": 1.66}}}, "structure": {"cell": {"a": 5.696, "c": 7.387}, "sites": [["Ba", "1a", 0, 0, 0], ["Ba", "2d", "1/3", "2/3", 0.341], ["Mn", "1b", 0, 0, 0.5], ["Fe", "2d", "1/3", "2/3", 0.7667], ["O", "2d", "1/3", "2/3", 0.0065], ["O", "6i", 0.1588, 0.8412, 0.6602]], "relaxed_in": "r²SCAN+U (U = 1.7 eV on Mn and 2.5 eV on Fe)", "starting_structure": "a calculated one from the Alexandria database"}, "ground_state": {"method": "r²SCAN+U", "program": "dft", "energy_above_hull_meV_per_atom": 81, "magnetic_order": "antiferromagnetic"}, "notes_on_the_results": {"notes": ["By Löwdin's projections, Mn's d orbitals hold 4.94 electrons, and dxy + dx²−y² − (dxz + dyz)/2 − dz² is +0.03, with z along the axis of Vzz. These counts move charge from anions to cations, so they compare only between sites with like neighbours, and to about 0.03 electron. A positive imbalance makes Vzz more positive, but uneven p orbitals, which aren't counted, often outweigh it."]}, "run_times": {"this_property": ["r²SCAN+U single point with electric field gradients (28 atoms, 144 k-points, spin-polarised): 21 s on 16 vCPUs (AMD EPYC).", "r²SCAN+U single point (28 atoms, 144 k-points, spin-polarised): 33 s on 16 vCPUs (AMD EPYC).", "Together these used 14 vCPU-minutes."]}}